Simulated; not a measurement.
{"formula": "Ti3Ta2Nb3", "space_group": "Immm", "property": "plasma frequency and Fermi velocity", "method": {"name": "r²SCAN", "program": "The DFT code and BoltzTraP2 26.3.1", "known_error": "In our tests on 28 metals, its plasma frequencies missed the measured ones by 13% in the median and were mostly too high, most of all in the magnets Fe and FeSn, at 1.7 and 2.6 times the measured."}, "notes": ["These are the figures of the magnetic order that is given, and can change much with that order.", "The remaining notes are on the crystal's structure and ground state.", "r²SCAN can give a metal moments that are too large, or that the real one lacks, and can choose the wrong order."], "caution": "Some of these results are doubtful; see the notes after them.", "values": {"plasma_frequency_eV": null, "rms_fermi_velocity_1e5_m_per_s": null, "resistivity_times_mean_free_path_1e-16_ohm_m2": null}, "structure": {"cell": {"a": 3.316, "b": 4.675, "c": 18.379}, "sites": [["Ti", "2a", 0, 0, 0], ["Ti", "4j", 0.5, 0, 0.3735], ["Ta", "4i", 0, 0, 0.2471], ["Nb", "2c", 0.5, 0.5, 0], ["Nb", "4j", 0.5, 0, 0.1244]], "relaxed_in": "r²SCAN", "starting_structure": "a calculated one from the Alexandria database"}, "ground_state": {"method": "r²SCAN", "program": "dft", "energy_above_hull_meV_per_atom": 79, "magnetic_order": "antiferromagnetic"}, "notes_on_the_results": {"notes": ["The sums over the Fermi surface are at 300 K, without spin–orbit coupling, averaged over magnetic domains. The plasma frequency is Drude's, unscreened. All electrons are taken to have one mean free path λ, which isn't calculated. Correlations that make electrons heavier are left out. The figures below failed a check, so they are only a guide, and aren't given as values.", "The plasma frequency is 4.82 eV along a, 3.30 along c and 3.28 along b, with a root mean square of 3.87. The root-mean-square velocity is 2.67 × 10⁵ m/s. On their own k-mesh, these sums have 1.43 states per eV and atom at the Fermi level.", "The resistivity times λ is 6.39 × 10⁻¹⁶ Ω m² along a, 12.3 along b and 13.4 along c, with a harmonic mean of 9.62.", "These figures fail our check of the slopes at some points, where the interpolated ones are about 6% too shallow.", "The remaining notes are on the crystal's structure and ground state.", "In its magnetic order, a distortion strains the crystal by up to 1.1%, which is averaged out in the structure that is given."]}, "run_times": {"this_property": ["r²SCAN single point with band energies, 52 runs (16 atoms, 392 k-points, spin-polarised): from 56 s (bands at 434 k-points) to 2.1 min (bands at 401 k-points) on 16 vCPUs (AMD EPYC), summing to 83 min.", "BoltzTraP2, band interpolation and Boltzmann transport, 4 runs (16 atoms): from 5 s (40 bands, 82 irreducible k-points) to 24 s (42 bands, 1,602 irreducible k-points) on 4 vCPUs (AMD EPYC), summing to 46 s.", "BoltzTraP2, band interpolation and Boltzmann transport, 2 runs (16 atoms, 42 bands): 76 s (4,338 irreducible k-points) and 9.8 min (12,538 irreducible k-points) on 32 vCPUs.", "Together these used 28 vCPU-hours."]}}